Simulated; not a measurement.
{"material": "amorphous Nb₂Sr₂O₇ on Si", "family": "amorphous insulators on silicon, germanium and other cubic channels", "design": {"channel": "Si", "host": "Sr", "guest": "Nb", "share": 0.5, "nitrogen": 0}, "what": "one periodic stack of amorphous Nb₂Sr₂O₇ and Si(001), with two interfaces", "formula": "Nb20Sr20O86Si88", "method": "A stack is periodic, with two abrupt interfaces on Si(001), and has no native oxide, interlayer, hydrogen or fixed charge. The insulator has just enough extra anions to take the electrons of the faces' cut bonds. The insulator was melted and quenched between the faces by the learned potential PET-MAD, with every mass set to 25 u, under restraints that keep the channel whole, its back bonds free of anions, the anions apart and the film unpolarised. Then r²SCAN relaxed it for up to about eight steps at one k-point, with the channel's inner planes held, and lined up the two sides by the potentials at their atoms. The insulator's edges are medians over 6 cells of the glass alone, which PET-MAD quenched and r²SCAN relaxed. They are from PBE0 with 1/ε∞ of exact exchange, in one snapshot of PET-MAD's zero-point and 300 K vibrations. The channel's edges are HSE06's at r²SCAN's lattice, with the valence edge raised as spin–orbit coupling raises r²SCAN's. The code is our DFT code, but for the channel's lattice and spin–orbit shift and the glass's ε∞, which are VASP's.", "check_against_measurements": {"summary": "This method failed its check, against internal photoemission from one group on 12 channels and photoemission from seven groups on silicon. Between channels, a change in the insulator's conduction edge over the channel's valence edge was 0.68 eV off (root mean square), where 0.5 was allowed and predicting no change gives 0.70. A change of insulator was 0.69 eV off for electrons, against 0.64, and 0.87 for holes, against 0.92. Without silica, both were about twice as far off as predicting no change. Against internal photoemission, the conduction edges of insulators other than silica lay 0.5 eV too low on silicon, on average, and 0.5 eV too high on germanium. Barriers for holes were 0.7 eV too high on average, and Al₂O₃'s and HfO₂'s on silicon 0.9 to 2.3 eV too high. Nine of the alloy channels weren't compared, SiGe among them. The channel's gap, which the barrier for electrons subtracts, is unchecked, as are the density, the permittivity and the bonds.", "properties": {}}, "caveats": ["The potential feels no long-range field, and it sets where the ions near the interface end up, and so the interface's dipole. Melting eight pairs again in r²SCAN moved their mean barriers by up to 0.7 eV, and the standard errors leave that out.", "A stack has a gap if r²SCAN gives it over 0.3 eV at its one k-point. The others are averaged in, and the mean is unsound if they are the majority.", "By our own rule, a cell is partly crystallised if its cations' strongest Bragg peak is over half a perfect crystal's. Glassy ones have 0.15 to 0.4 of it, and some lie between.", "The hybrid's gaps of these glasses can miss those of real films by about 2 eV either way. Silica's is 9.9 eV against a measured 8.9 (Afanas'ev and Stesmans, 2000)."], "this_stack": {"electron_barrier_ev": 0.223, "hole_barrier_ev": 4.566, "r2scan_gap_at_one_k_point_ev": 0.095}, "mean_of_all_stacks": {"electron_barrier_ev": 0.936, "hole_barrier_ev": 3.854, "percent_with_a_gap": 90.0}, "partly_crystallised": false, "strongest_bragg_peak_of_the_cations": 0.236, "mean_atom_of_the_channel_faces": {"bonds_to_insulator_anions": 2.062, "bonds_to_insulator_cations": 0.0, "bonds_along_the_face": 0.0, "share_with_under_four_bonds": 0.0}, "largest_force_left_ev_angstrom": 0.383, "quench_ps": 13.8, "structure_from_learned_potential": {"lattice_angstrom": [[10.88, 0.0, 0.0], [0.0, 10.88, 0.0], [0.0, 0.0, 35.17]], "sites_fractional": [["Si", 0.9765, 0.9819, 0.3886], ["Si", 0.277, 0.2693, 0.3866], ["Si", 0.0176, 0.5257, 0.3894], ["Si", 0.2339, 0.7251, 0.3895], ["Si", 0.5251, 0.024, 0.3879], ["Si", 0.7308, 0.2344, 0.3909], ["Si", 0.4828, 0.4868, 0.387], ["Si", 0.7715, 0.7723, 0.3889], ["Si", 0.1237, 0.376, 0.3505], ["Si", 0.3803, 0.1254, 0.3479], ["Si", 0.1253, 0.8737, 0.3508], ["Si", 0.375, 0.6265, 0.3483], ["Si", 0.6285, 0.3768, 0.35], ["Si", 0.8714, 0.126, 0.3498], ["Si", 0.6297, 0.8786, 0.3493], ["Si", 0.8778, 0.6302, 0.3492], ["Si", 0.9997, 0.2498, 0.311], ["Si", 0.2497, 0.9994, 0.3108], ["Si", 0.0021, 0.752, 0.3097], ["Si", 0.2493, 0.4993, 0.3099], ["Si", 0.5033, 0.2535, 0.3095], ["Si", 0.751, 0.0019, 0.3094], ["Si", 0.5021, 0.7528, 0.3106], ["Si", 0.7522, 0.5022, 0.3108], ["Si", 0.125, 0.125, 0.2707], ["Si", 0.375, 0.375, 0.2707], ["Si", 0.125, 0.625, 0.2707], ["Si", 0.375, 0.875, 0.2707], ["Si", 0.625, 0.125, 0.2707], ["Si", 0.875, 0.375, 0.2707], ["Si", 0.625, 0.625, 0.2707], ["Si", 0.875, 0.875, 0.2707], ["Si", 0.0, 0.0, 0.232], ["Si", 0.25, 0.25, 0.232], ["Si", 0.0, 0.5, 0.232], ["Si", 0.25, 0.75, 0.232], ["Si", 0.5, 0.0, 0.232], ["Si", 0.75, 0.25, 0.232], ["Si", 0.5, 0.5, 0.232], ["Si", 0.75, 0.75, 0.232], ["Si", 0.125, 0.375, 0.1933], ["Si", 0.375, 0.125, 0.1933], ["Si", 0.125, 0.875, 0.1933], ["Si", 0.375, 0.625, 0.1933], ["Si", 0.625, 0.375, 0.1933], ["Si", 0.875, 0.125, 0.1933], ["Si", 0.625, 0.875, 0.1933], ["Si", 0.875, 0.625, 0.1933], ["Si", 0.0, 0.25, 0.1547], ["Si", 0.25, 0.0, 0.1547], ["Si", 0.0, 0.75, 0.1547], ["Si", 0.25, 0.5, 0.1547], ["Si", 0.5, 0.25, 0.1547], ["Si", 0.75, 0.0, 0.1547], ["Si", 0.5, 0.75, 0.1547], ["Si", 0.75, 0.5, 0.1547], ["Si", 0.125, 0.125, 0.116], ["Si", 0.375, 0.375, 0.116], ["Si", 0.125, 0.625, 0.116], ["Si", 0.375, 0.875, 0.116], ["Si", 0.625, 0.125, 0.116], ["Si", 0.875, 0.375, 0.116], ["Si", 0.625, 0.625, 0.116], ["Si", 0.875, 0.875, 0.116], ["Si", 0.9988, 0.0014, 0.0776], ["Si", 0.2482, 0.2524, 0.0762], ["Si", 0.9956, 0.5025, 0.0774], ["Si", 0.2512, 0.7489, 0.077], ["Si", 0.4942, 0.0064, 0.077], ["Si", 0.7451, 0.2534, 0.0751], ["Si", 0.5022, 0.4948, 0.0775], ["Si", 0.7491, 0.7519, 0.0776], ["Si", 0.1137, 0.3781, 0.038], ["Si", 0.3855, 0.1411, 0.0372], ["Si", 0.1256, 0.8746, 0.0392], ["Si", 0.376, 0.6183, 0.0399], ["Si", 0.6173, 0.3749, 0.0338], ["Si", 0.8736, 0.1269, 0.0383], ["Si", 0.6217, 0.8799, 0.0402], ["Si", 0.8702, 0.6234, 0.0383], ["Si", 0.0198, 0.2245, 0.9981], ["Si", 0.2387, 0.024, 0.0051], ["Si", 0.9728, 0.7741, 0.0021], ["Si", 0.2475, 0.4971, 0.0008], ["Si", 0.4677, 0.3237, 0.983], ["Si", 0.7614, 0.9864, 0.0012], ["Si", 0.5281, 0.7224, 0.0058], ["Si", 0.7335, 0.5197, 0.9961], ["O", 0.2079, 0.1834, 0.5582], ["O", 0.3429, 0.8418, 0.5952], ["O", 0.8502, 0.2293, 0.7323], ["O", 0.0119, 0.744, 0.9572], ["O", 0.4012, 0.6402, 0.5527], ["Sr", 0.2156, 0.8347, 0.8334], ["O", 0.2976, 0.3157, 0.7239], ["Nb", 0.6795, 0.2625, 0.76], ["O", 0.983, 0.315, 0.5612], ["O", 0.6235, 0.1317, 0.3999], ["O", 0.4622, 0.2181, 0.9509], ["O", 0.1985, 0.5745, 0.9637], ["Nb", 0.0581, 0.5926, 0.7579], ["Sr", 0.4007, 0.4538, 0.82], ["O", 0.0433, 0.7557, 0.8768], ["O", 0.7845, 0.2901, 0.4294], ["O", 0.6161, 0.3558, 0.7992], ["Nb", 0.7961, 0.0239, 0.8373], ["O", 0.3015, 0.845, 0.7613], ["O", 0.6295, 0.667, 0.563], ["O", 0.7336, 0.1155, 0.6133], ["O", 0.1213, 0.1497, 0.7404], ["Sr", 0.3824, 0.3917, 0.4695], ["O", 0.1342, 0.1228, 0.9901], ["O", 0.2777, 0.9675, 0.9615], ["O", 0.4917, 0.8693, 0.5192], ["O", 0.2826, 0.4778, 0.6624], ["O", 0.4578, 0.7703, 0.9666], ["O", 0.7928, 0.4718, 0.9582], ["O", 0.4309, 0.7084, 0.6654], ["Sr", 0.2858, 0.6202, 0.6118], ["Sr", 0.1463, 0.9096, 0.7148], ["Nb", 0.4313, 0.7348, 0.7703], ["O", 0.5559, 0.2755, 0.6543], ["Nb", 0.6629, 0.275, 0.6146], ["O", 0.0337, 0.3883, 0.6481], ["O", 0.0363, 0.0454, 0.4255], ["Nb", 0.1877, 0.3544, 0.6781], ["O", 0.8298, 0.8722, 0.8741], ["O", 0.8009, 0.3773, 0.625], ["Sr", 0.4959, 0.4915, 0.6827], ["O", 0.2163, 0.043, 0.8615], ["Nb", 0.9673, 0.4267, 0.5992], ["O", 0.2642, 0.7399, 0.9045], ["Sr", 0.711, 0.9388, 0.7323], ["O", 0.5939, 0.7881, 0.7731], ["Nb", 0.9575, 0.124, 0.7614], ["O", 0.1096, 0.687, 0.72], ["O", 0.0086, 0.0514, 0.8149], ["Sr", 0.5995, 0.7781, 0.8549], ["Nb", 0.9074, 0.757, 0.8377], ["O", 0.876, 0.8759, 0.4006], ["Sr", 0.2351, 0.2599, 0.928], ["O", 0.8331, 0.8694, 0.8035], ["Sr", 0.8681, 0.4119, 0.6955], ["O", 0.8937, 0.5595, 0.7496], ["O", 0.3483, 0.3995, 0.5446], ["Sr", 0.9267, 0.9837, 0.9269], ["O", 0.634, 0.0055, 0.844], ["O", 0.654, 0.325, 0.8944], ["O", 0.875, 0.8856, 0.9919], ["O", 0.2908, 0.7753, 0.4287], ["Nb", 0.4523, 0.8666, 0.6505], ["O", 0.8348, 0.6576, 0.5116], ["O", 0.3787, 0.3781, 0.3975], ["O", 0.5427, 0.9474, 0.6865], ["Sr", 0.7469, 0.5123, 0.4558], ["Nb", 0.5301, 0.4325, 0.9051], ["O", 0.7929, 0.8929, 0.6654], ["Nb", 0.1766, 0.3397, 0.5459], ["O", 0.9588, 0.4767, 0.428], ["O", 0.7095, 0.7146, 0.426], ["O", 0.263, 0.2531, 0.8082], ["O", 0.7963, 0.6354, 0.8378], ["O", 0.6416, 0.6402, 0.9904], ["Nb", 0.8263, 0.9627, 0.6211], ["O", 0.572, 0.8726, 0.6072], ["O", 0.5063, 0.5039, 0.6103], ["Sr", 0.6907, 0.5633, 0.7775], ["O", 0.7869, 0.13, 0.7916], ["Nb", 0.3628, 0.8507, 0.9317], ["O", 0.9877, 0.25, 0.9546], ["O", 0.2338, 0.2138, 0.6542], ["O", 0.513, 0.4509, 0.959], ["O", 0.6699, 0.3997, 0.7259], ["O", 0.3053, 0.9559, 0.6642], ["Sr", 0.0113, 0.2663, 0.4436], ["Nb", 0.5004, 0.4833, 0.5571], ["Sr", 0.8774, 0.3568, 0.9065], ["O", 0.4003, 0.7041, 0.8213], ["O", 0.131, 0.6201, 0.3995], ["O", 0.4658, 0.969, 0.4259], ["O", 0.0771, 0.4108, 0.7231], ["Nb", 0.1302, 0.1646, 0.8371], ["O", 0.5496, 0.5698, 0.8755], ["Nb", 0.7984, 0.6915, 0.559], ["O", 0.029, 0.2779, 0.7937], ["Sr", 0.6029, 0.1125, 0.9086], ["O", 0.455, 0.5762, 0.7521], ["O", 0.3195, 0.3699, 0.9864], ["Sr", 0.4193, 0.139, 0.6942], ["Sr", 0.1968, 0.0391, 0.6089], ["O", 0.9407, 0.9775, 0.7377], ["O", 0.4691, 0.9152, 0.8986], ["O", 0.1537, 0.3514, 0.4952], ["Sr", 0.5073, 0.7654, 0.4522], ["O", 0.0426, 0.7069, 0.8004], ["O", 0.1904, 0.4893, 0.7828], ["Sr", 0.2495, 0.9942, 0.439], ["O", 0.8926, 0.5836, 0.5905], ["O", 0.836, 0.8518, 0.5768], ["Nb", 0.1063, 0.6524, 0.9208], ["O", 0.0475, 0.514, 0.9029], ["O", 0.9855, 0.0064, 0.6259], ["Nb", 0.4838, 0.7949, 0.5642], ["O", 0.8354, 0.12, 0.879], ["O", 0.2422, 0.2211, 0.429], ["O", 0.1308, 0.4796, 0.5832], ["O", 0.5171, 0.5325, 0.4296], ["O", 0.5758, 0.145, 0.7434], ["O", 0.5936, 0.3168, 0.5689], ["O", 0.0801, 0.2563, 0.8762], ["Nb", 0.1743, 0.3195, 0.7647], ["O", 0.7282, 0.0322, 0.959], ["O", 0.3839, 0.3713, 0.885], ["O", 0.5709, 0.4801, 0.5087]]}, "structure_after_r2scan": {"lattice_angstrom": [[10.88, 0.0, 0.0], [0.0, 10.88, 0.0], [0.0, 0.0, 35.17]], "sites_fractional": [["Si", 0.9729, 0.9796, 0.3874], ["Si", 0.2734, 0.2705, 0.3845], ["Si", 0.0173, 0.5263, 0.3879], ["Si", 0.2311, 0.7261, 0.3879], ["Si", 0.5238, 0.024, 0.3877], ["Si", 0.7272, 0.235, 0.3894], ["Si", 0.4801, 0.4867, 0.3879], ["Si", 0.7685, 0.7723, 0.387], ["Si", 0.1216, 0.3769, 0.3493], ["Si", 0.3785, 0.1247, 0.3477], ["Si", 0.1227, 0.8739, 0.3498], ["Si", 0.3752, 0.6274, 0.3484], ["Si", 0.6261, 0.3791, 0.35], ["Si", 0.8699, 0.1264, 0.3495], ["Si", 0.6268, 0.8796, 0.3487], ["Si", 0.8764, 0.63, 0.3485], ["Si", 0.9986, 0.249, 0.3104], ["Si", 0.249, 0.9989, 0.3103], ["Si", 0.0011, 0.7511, 0.3091], ["Si", 0.2502, 0.4997, 0.3097], ["Si", 0.5025, 0.2534, 0.3095], ["Si", 0.7501, 0.0016, 0.3091], ["Si", 0.5016, 0.7524, 0.3101], ["Si", 0.7516, 0.5018, 0.3103], ["Si", 0.125, 0.125, 0.2707], ["Si", 0.375, 0.375, 0.2707], ["Si", 0.125, 0.625, 0.2707], ["Si", 0.375, 0.875, 0.2707], ["Si", 0.625, 0.125, 0.2707], ["Si", 0.875, 0.375, 0.2707], ["Si", 0.625, 0.625, 0.2707], ["Si", 0.875, 0.875, 0.2707], ["Si", 0.0, 0.0, 0.232], ["Si", 0.25, 0.25, 0.232], ["Si", 0.0, 0.5, 0.232], ["Si", 0.25, 0.75, 0.232], ["Si", 0.5, 0.0, 0.232], ["Si", 0.75, 0.25, 0.232], ["Si", 0.5, 0.5, 0.232], ["Si", 0.75, 0.75, 0.232], ["Si", 0.125, 0.375, 0.1933], ["Si", 0.375, 0.125, 0.1933], ["Si", 0.125, 0.875, 0.1933], ["Si", 0.375, 0.625, 0.1933], ["Si", 0.625, 0.375, 0.1933], ["Si", 0.875, 0.125, 0.1933], ["Si", 0.625, 0.875, 0.1933], ["Si", 0.875, 0.625, 0.1933], ["Si", 0.0, 0.25, 0.1547], ["Si", 0.25, 0.0, 0.1547], ["Si", 0.0, 0.75, 0.1547], ["Si", 0.25, 0.5, 0.1547], ["Si", 0.5, 0.25, 0.1547], ["Si", 0.75, 0.0, 0.1547], ["Si", 0.5, 0.75, 0.1547], ["Si", 0.75, 0.5, 0.1547], ["Si", 0.125, 0.125, 0.116], ["Si", 0.375, 0.375, 0.116], ["Si", 0.125, 0.625, 0.116], ["Si", 0.375, 0.875, 0.116], ["Si", 0.625, 0.125, 0.116], ["Si", 0.875, 0.375, 0.116], ["Si", 0.625, 0.625, 0.116], ["Si", 0.875, 0.875, 0.116], ["Si", 0.0014, 0.9982, 0.0773], ["Si", 0.2509, 0.2496, 0.0757], ["Si", 0.9965, 0.5022, 0.0773], ["Si", 0.2515, 0.7498, 0.0771], ["Si", 0.4951, 0.0063, 0.0763], ["Si", 0.7461, 0.2523, 0.0749], ["Si", 0.5053, 0.493, 0.0775], ["Si", 0.7507, 0.7515, 0.0774], ["Si", 0.1169, 0.3786, 0.0381], ["Si", 0.3894, 0.1412, 0.0345], ["Si", 0.1281, 0.873, 0.0371], ["Si", 0.381, 0.6218, 0.0412], ["Si", 0.6244, 0.3782, 0.0329], ["Si", 0.8761, 0.1238, 0.0384], ["Si", 0.6264, 0.882, 0.0393], ["Si", 0.874, 0.6253, 0.0379], ["Si", 0.0198, 0.2256, 0.9989], ["Si", 0.2382, 0.0254, 0.004], ["Si", 0.9765, 0.7707, 0.0002], ["Si", 0.2572, 0.4983, 0.0029], ["Si", 0.4757, 0.3246, 0.9842], ["Si", 0.77, 0.9829, 0.9994], ["Si", 0.5324, 0.7233, 0.0061], ["Si", 0.738, 0.5243, 0.9962], ["O", 0.1814, 0.1528, 0.5575], ["O", 0.2963, 0.8019, 0.5928], ["O", 0.8548, 0.2367, 0.7341], ["O", 0.0171, 0.7247, 0.9561], ["O", 0.3878, 0.5795, 0.5724], ["Sr", 0.226, 0.8006, 0.8306], ["O", 0.3025, 0.3094, 0.7197], ["Nb", 0.6809, 0.2532, 0.7587], ["O", 0.9589, 0.283, 0.5582], ["O", 0.6216, 0.1321, 0.3995], ["O", 0.4681, 0.2345, 0.947], ["O", 0.2139, 0.5693, 0.9634], ["Nb", 0.0594, 0.5861, 0.7523], ["Sr", 0.4069, 0.4529, 0.8211], ["O", 0.0509, 0.705, 0.8713], ["O", 0.7792, 0.2922, 0.4282], ["O", 0.6167, 0.35, 0.7968], ["Nb", 0.8113, 0.0218, 0.8385], ["O", 0.3036, 0.8363, 0.7581], ["O", 0.6132, 0.6577, 0.5728], ["O", 0.7236, 0.0962, 0.615], ["O", 0.1304, 0.1419, 0.7415], ["Sr", 0.3583, 0.3804, 0.4677], ["O", 0.1331, 0.1238, 0.9877], ["O", 0.278, 0.9677, 0.9599], ["O", 0.4525, 0.8019, 0.5229], ["O", 0.284, 0.4238, 0.6489], ["O", 0.4604, 0.7694, 0.9665], ["O", 0.7947, 0.479, 0.9572], ["O", 0.3927, 0.6627, 0.6609], ["Sr", 0.2157, 0.6056, 0.6162], ["Sr", 0.1343, 0.8988, 0.7156], ["Nb", 0.4454, 0.7375, 0.7631], ["O", 0.533, 0.2267, 0.6582], ["Nb", 0.6296, 0.2519, 0.6168], ["O", 0.0287, 0.3689, 0.6454], ["O", 0.0331, 0.0421, 0.4245], ["Nb", 0.1798, 0.3252, 0.6743], ["O", 0.8914, 0.8883, 0.8708], ["O", 0.7949, 0.3354, 0.6243], ["Sr", 0.479, 0.4563, 0.683], ["O", 0.2406, 0.0156, 0.8428], ["Nb", 0.9417, 0.3898, 0.5967], ["O", 0.2628, 0.7341, 0.9044], ["Sr", 0.7147, 0.9288, 0.7364], ["O", 0.606, 0.78, 0.777], ["Nb", 0.9616, 0.1264, 0.7612], ["O", 0.1024, 0.675, 0.7117], ["O", 0.0087, 0.0543, 0.8126], ["Sr", 0.592, 0.764, 0.853], ["Nb", 0.9182, 0.7539, 0.8344], ["O", 0.8721, 0.8748, 0.4001], ["Sr", 0.2235, 0.2924, 0.9304], ["O", 0.8413, 0.8674, 0.8014], ["Sr", 0.8643, 0.4057, 0.6922], ["O", 0.8948, 0.55, 0.7467], ["O", 0.3312, 0.3612, 0.5419], ["Sr", 0.948, 0.0268, 0.9295], ["O", 0.653, 0.9847, 0.8474], ["O", 0.6508, 0.318, 0.8932], ["O", 0.8827, 0.8834, 0.9873], ["O", 0.2893, 0.777, 0.4269], ["Nb", 0.4336, 0.8246, 0.6588], ["O", 0.7918, 0.6529, 0.5122], ["O", 0.3743, 0.3789, 0.3964], ["O", 0.5138, 0.8668, 0.7034], ["Sr", 0.7479, 0.5113, 0.4513], ["Nb", 0.5246, 0.4207, 0.9061], ["O", 0.7688, 0.8847, 0.6678], ["Nb", 0.1577, 0.3106, 0.5442], ["O", 0.9577, 0.4768, 0.4266], ["O", 0.7039, 0.7112, 0.4235], ["O", 0.2757, 0.257, 0.8054], ["O", 0.7956, 0.6425, 0.8369], ["O", 0.6452, 0.6437, 0.9893], ["Nb", 0.8169, 0.9495, 0.6236], ["O", 0.5256, 0.85, 0.6136], ["O", 0.5703, 0.4303, 0.6126], ["Sr", 0.6946, 0.5565, 0.7762], ["O", 0.7888, 0.1247, 0.7909], ["Nb", 0.3616, 0.8459, 0.9321], ["O", 0.9801, 0.2484, 0.955], ["O", 0.2102, 0.1707, 0.6584], ["O", 0.5155, 0.4565, 0.9586], ["O", 0.6666, 0.3859, 0.7232], ["O", 0.2969, 0.9283, 0.6661], ["Sr", 0.0026, 0.2605, 0.4395], ["Nb", 0.4851, 0.4251, 0.5628], ["Sr", 0.8697, 0.3604, 0.9079], ["O", 0.4089, 0.6894, 0.8134], ["O", 0.1296, 0.6207, 0.399], ["O", 0.4672, 0.9687, 0.4263], ["O", 0.0811, 0.403, 0.7195], ["Nb", 0.1496, 0.1492, 0.8326], ["O", 0.5444, 0.555, 0.8735], ["Nb", 0.7765, 0.6735, 0.5616], ["O", 0.041, 0.2786, 0.7925], ["Sr", 0.6017, 0.1052, 0.909], ["O", 0.4707, 0.5819, 0.7437], ["O", 0.3291, 0.3717, 0.9893], ["Sr", 0.3999, 0.1069, 0.7018], ["Sr", 0.1877, 0.008, 0.6077], ["O", 0.9382, 0.9845, 0.7353], ["O", 0.4644, 0.9074, 0.8973], ["O", 0.1347, 0.3305, 0.4938], ["Sr", 0.5018, 0.7617, 0.4502], ["O", 0.0437, 0.7072, 0.7928], ["O", 0.1953, 0.4919, 0.7783], ["Sr", 0.247, 0.9948, 0.4343], ["O", 0.8747, 0.5502, 0.5868], ["O", 0.8193, 0.831, 0.5815], ["Nb", 0.1129, 0.633, 0.9209], ["O", 0.0718, 0.4802, 0.9075], ["O", 0.9789, 0.981, 0.6301], ["Nb", 0.4469, 0.7495, 0.5706], ["O", 0.8368, 0.1306, 0.8778], ["O", 0.2374, 0.2236, 0.4272], ["O", 0.1101, 0.4462, 0.5795], ["O", 0.5111, 0.5254, 0.432], ["O", 0.5809, 0.1311, 0.7418], ["O", 0.5389, 0.2454, 0.572], ["O", 0.1051, 0.2026, 0.8786], ["Nb", 0.1832, 0.3198, 0.7626], ["O", 0.7371, 0.0365, 0.9578], ["O", 0.3756, 0.3702, 0.884], ["O", 0.5642, 0.4502, 0.5196]]}, "definitions": "The barrier for holes is the channel's valence edge less the insulator's, and that for electrons is the insulator's conduction edge less the channel's. By our own rule, the glass's valence edge passes over one filled level for every 20 anions, which in oxides usually puts it 0.2 to 0.7 eV under the highest, and with nitrogen can put it further. Its conduction edge passes over up to as many empty levels that are spread over fewer than ten atoms.", "run_times": ["r²SCAN and HSE06 on the channel's crystal in our DFT code (8 atoms): 26 s on 16 vCPUs (Intel Xeon).", "melt, quench and vibrations of the glass with PET-MAD, 6 runs (99 atoms): 1,498 to 3,215 s each on 4 vCPUs (AMD EPYC).", "r²SCAN relaxation of the glass in our DFT code, 6 runs (99 atoms): 225 to 737 s each on 16 vCPUs (AMD EPYC, Intel Xeon).", "levels of the glass in our DFT code, once with HSE06 and twice with dielectric-dependent PBE0, 6 runs (99 atoms): 317 to 440 s each on 16 vCPUs (AMD EPYC, Intel Xeon).", "melt and quench of the insulator on the channel with PET-MAD, 10 runs (214 atoms): 796 to 1,332 s each on 16 vCPUs (AMD EPYC, Intel Xeon).", "r²SCAN relaxation of the stack in our DFT code, 10 runs (214 atoms): 146 to 898 s each on 16 vCPUs (AMD EPYC, Intel Xeon)."]}